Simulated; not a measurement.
{"formula": "B2AsP", "space_group": "I-42d", "property": "surface energy and band edges", "of": {"face": "(0 0 1)", "terminations": ["2 B, with AsP at 1.16 Å beneath it as cut", "AsP, with 2 B at 1.16 Å beneath it as cut"]}, "method": {"name": "r²SCAN on a slab", "program": "dft"}, "notes": ["The cut breaks 9.2 B–As (2.07 Å) and 9.2 B–P (1.97 Å) bonds per nm², for the two new faces together.", "The slab's two sides differ, so its energy and stress are their means, and any pair of numbers is in the order of the terminations.", "The slab is bare and stoichiometric. A learned potential (PET-OMat) chose its cut.", "The remaining notes are on the crystal's structure and ground state.", "The gap in r²SCAN is typically 20 to 30% too narrow, by our tests."], "caution": "Some of these results are doubtful; see the notes after them.", "values": {"mean_surface_energy_J_per_m2": null, "ionisation_energy_eV": null, "electron_affinity_eV": null}, "structure": {"cell": {"a": 4.659, "c": 9.305}, "sites": [["B", "8d", 0.2684, 0.25, 0.125], ["As", "4a", 0, 0, 0], ["P", "4b", 0, 0, 0.5]], "relaxed_in": "r²SCAN", "starting_structure": "a calculated one from the Alexandria database", "slab": {"atoms": 40, "thickness_A": 23.3, "surface_cell": {"a": 4.66, "b": 4.66, "gamma": 90.0}}}, "ground_state": {"method": "r²SCAN", "program": "dft", "energy_above_hull_meV_per_atom": 17, "magnetic_order": "none"}, "notes_on_the_results": {"notes": ["As cut, the slab has an electric field inside, from a polar cut or from charge that passes between its sides, and it wasn't relaxed. Another termination of this face needn't have one. Such a field tilts a slab's levels, and makes its energy depend on its thickness. So its figures are unreliable, and none is given as a value."], "on_the_method": {"known_error": "None applies, since it gives no value."}}, "run_times": {"this_property": ["The learned potential PET-OMat, first guess at the structure, which DFT may not use (8 atoms): 8 s on 4 vCPUs (AMD EPYC).", "The learned potential PET-OMat, screening and relaxations of candidate slabs, 4 runs (at most 128 atoms): from 21 s (1 face) to 3.7 min (13 faces) on 16 vCPUs (Intel Xeon), summing to 5.4 min.", "r²SCAN relaxation in a fixed cell, 2 runs (cell with vacuum): 28 s (32 atoms, 9 k-points, 5 steps) and 2.8 min (48 atoms, 8 k-points, 8 steps) on 4 vCPUs (Intel Xeon).", "r²SCAN relaxation in a fixed cell, 9 runs (cell with vacuum): from 17 s (24 atoms, 12 k-points, 8 steps) to 98 s (40 atoms, 56 k-points, 7 steps) on 16 vCPUs, summing to 7.8 min.", "r²SCAN single point, 13 runs: from 9 s (8 atoms, 150 k-points) to 3.2 min (16 atoms, 1,120 k-points) on 4 vCPUs, summing to 10 min.", "r²SCAN single point, 19 runs: from 11 s (24 atoms, 20 k-points, cell with vacuum) to 3.3 min (80 atoms, 70 k-points, cell with vacuum) on 16 vCPUs (AMD EPYC), summing to 17 min.", "r²SCAN single point with band energies, 4 runs (cell with vacuum): from 79 s (48 atoms, 25 k-points, bands at 38 k-points) to 2.7 min (80 atoms, 20 k-points, bands at 29 k-points) on 16 vCPUs (AMD EPYC), summing to 7.5 min.", "r²SCAN single point with band energies, 2 runs (8 atoms, bands at 1 k-point): 6 s (147 k-points) and 6 s (75 k-points) on 4 vCPUs (AMD EPYC).", "HSE06 single point with band energies (8 atoms, 147 k-points, bands at 4 k-points): 21 s on 16 vCPUs (AMD EPYC).", "HSE06 single point, 5 runs (cell with vacuum): from 3.8 min (32 atoms, 9 k-points) to 30 min (48 atoms, 8 k-points) on 16 vCPUs (AMD EPYC), summing to 54 min.", "Together these used 25 vCPU-hours.", "These runs were for 6 cuts of its faces together."]}}